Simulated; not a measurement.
{"formula": "Bi6VO8(PO4)2", "space_group": "C2", "property": "Bader charges", "method": {"name": "r²SCAN+U (U = 1 eV on V), with Bader's analysis of the density", "program": "our DFT code", "known_error": "In our tests on over 100 crystals, our DFT code's and VASP's mean charges of an element differed by 0.01 e in the median, and by about 0.3 e at most, in perchlorates, where our DFT code's match a calculation with all the electrons."}, "notes": ["Sites are numbered by element in the order of the structure's list, and are given only where an element's atoms differ by 0.05 e or more.", "A Bader charge is not an oxidation state: in a salt it's usually smaller, and in an alloy it also counts how the atoms share the space.", "Our own script averages the atoms' charges, and gives any maximum of the density on a bond between two like atoms of a non-metal or metalloid to those atoms.", "The values leave out spin–orbit coupling.", "The remaining notes are on the crystal's structure and ground state.", "r²SCAN+U can choose the wrong magnetic order, or give one to a crystal that really has none.", "A U can give moments to a compound with one d electron that really has none, as it does the metal SrVO₃, and VO₂, whose ions really pair."], "structure": {"cell": {"a": 15.121, "b": 5.393, "c": 11.253, "beta": 132.34}, "sites": [["Bi", "4c", 0.0102, 0, 0.3451], ["Bi", "4c", 0.1661, 0.4983, 0.6736], ["Bi", "4c", 0.1751, 0.5358, 0.0138], ["V", "2a", 0, 0.9753, 0], ["P", "4c", 0.1289, 0.4609, 0.2722], ["O", "2b", 0, 0.2413, 0.5], ["O", "2b", 0, 0.7492, 0.5], ["O", "4c", 0.0508, 0.6893, 0.1688], ["O", "4c", 0.0601, 0.2235, 0.167], ["O", "4c", 0.136, 0.4404, 0.4134], ["O", "4c", 0.1398, 0.9291, 0.0545], ["O", "4c", 0.1501, 0.2359, 0.8211], ["O", "4c", 0.1524, 0.7392, 0.8252], ["O", "4c", 0.2497, 0.4742, 0.3164]], "relaxed_in": "r²SCAN+U (U = 1 eV on V)", "starting_structure": "a guess, made by putting other elements into another crystal's structure, and relaxing or resizing it with learned potentials"}, "values": {"mean_charges_e": {"Bi": 2.02, "V": 2.24, "P": 3.85, "O": -1.38}, "charges_of_unlike_sites_e": {"O1": -1.24, "O2": -1.25, "O3": -1.54, "O4": -1.52, "O5": -1.56, "O6": -1.15, "O7": -1.23, "O8": -1.24, "O9": -1.54}, "mean_basin_volumes_Å3": {"Bi": 18.1, "V": 7.1, "P": 2.9, "O": 13.6}}, "ground_state": {"method": "r²SCAN+U", "program": "our DFT code", "energy_above_hull_meV_per_atom": 0, "magnetic_order": "antiferromagnetic"}, "run_times": {"this_property": ["Our DFT code, r²SCAN+U single point with Bader charges (50 atoms, 72 k-points, spin-polarised): 3.4 min on 16 vCPUs (AMD EPYC)."]}}